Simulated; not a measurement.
{"formula": "La2Rh7P4", "space_group": "Pmn2_1", "property": "relaxed structure and formation energy", "method": {"name": "r²SCAN", "program": "dft", "known_error": "On compounds other than oxides and halides in our tests, it missed measured formation enthalpies by 0.06 eV per atom and volumes by 1.6% on average. Its competing phases and elements may have used any of our builds. Put on one zero, their energies agreed within 0.13 meV per atom in nine of ten, but about one magnetic run in fifty ended in another state."}, "notes": ["A learned potential took the relaxation's first steps, and DFT finished it. No distortion of lower symmetry was looked for, except any that an order of spins or orbitals brings, so the crystal may be unstable against one.", "The hull is built from a list of measured and predicted phases of these elements, in the same method. Most of those were relaxed by a learned potential and then loosely by DFT, which in a few left the potential's cell as it was.", "In our tests the cohesive energies of 22 transition metals missed by 0.4 eV per atom on average, and a compound carries its elements' errors in proportion.", "The states at the Fermi level are averaged over about 0.1 eV.", "A label such as La1 counts that element's sites, in the structure's order.", "The formation energy is relative to double hcp La, fcc Rh and black P (measured enthalpies usually start from red P or else from white P, which lies higher).", "Our list of phases has no other structure of this formula, so none was compared."], "values": {"formation_energy_eV_per_atom": -1.093, "energy_above_hull_meV_per_atom": 0, "cohesive_energy_eV_per_atom": 5.67, "band_gap_eV": 0.0, "states_at_fermi_level_per_eV_per_atom": 0.47, "unenhanced_sommerfeld_coefficient_mJ_per_K2_per_mol_of_atoms": 1.1, "density_g_per_cm3": 8.87, "volume_Å3_per_atom": 16.15, "magnetic_order": "none", "dimensions_of_bonding": 3, "is_polar": true, "nearest_neighbours_Å": {"Rh–P": 2.24, "La–P": 3.02}, "neighbours": {"La1": "5 P (1 at 3.05, 2 at 3.22 and 2 at 3.26 Å), 12 Rh at 3.11 to 3.79 Å and 2 La at 3.96 Å [2 more P at 3.96 to 4.02 Å]", "La2": "6 P (2 at 3.02, 2 at 3.06 and 2 at 3.08 Å), 11 Rh at 3.06 to 3.53 Å and 2 La at 3.96 Å [LaP₆ trigonal prism; 2 more P at 3.97 to 4.07 Å]", "Rh1": "3 P (1 at 2.24 and 2 at 2.37 Å), 5 Rh (1 at 2.77, 2 at 2.81 and 2 at 2.84 Å) and 3 La (1 at 3.22 and 2 at 3.29 Å)", "Rh2": "3 P (1 at 2.25 and 2 at 2.49 Å), 5 Rh (1 at 2.67, 2 at 2.84 and 2 at 2.86 Å) and 3 La (2 at 3.17 and 1 at 3.27 Å)", "Rh3": "4 P (1 at 2.36, 1 at 2.43 and 2 at 2.52 Å), 4 Rh at 2.77 Å and 4 La (2 at 3.31, 1 at 3.32 and 1 at 3.52 Å) [RhP₄ tetrahedron, angles 104 to 111°]", "Rh4": "4 P (1 at 2.38, 1 at 2.41 and 2 at 2.52 Å), 5 Rh (1 at 2.67, 2 at 2.77 and 2 at 2.79 Å) and 3 La (2 at 3.13 and 1 at 3.35 Å) [RhP₄ tetrahedron, angles 104 to 117°]", "Rh5": "3 P (1 at 2.24 and 2 at 2.44 Å), 7 Rh (1 at 2.68, 2 at 2.79 and 4 at 2.84 Å) and 2 La at 3.15 and 3.24 Å", "Rh6": "4 P (1 at 2.32, 1 at 2.49 and 2 at 2.57 Å), 5 Rh (1 at 2.68, 2 at 2.77 and 2 at 2.81 Å) and 3 La (2 at 3.11 and 1 at 3.53 Å) [RhP₄ tetrahedron, uneven bonds, angles 101 to 129°]", "Rh7": "4 P (2 at 2.41 and 2 at 2.65 Å), 3 Rh (1 at 2.77 and 2 at 2.86 Å) and 4 La (2 at 3.06 and 2 at 3.55 Å) [RhP₄ tetrahedron, uneven bonds, angles 97 to 117°]", "P1": "6 Rh at 2.25 to 2.65 Å and 3 La (1 at 3.05 and 2 at 3.22 Å)", "P2 and P3": "7 Rh at 2.24 to 2.57 Å and 2 La at 3.02 to 3.08 Å", "P4": "5 Rh at 2.32 to 2.52 Å and 4 La (2 at 3.06 and 2 at 3.26 Å)"}, "lowest_mixture_of_other_formulas": [{"formula": "La7Rh17P12", "space_group": "C2/m", "share_of_atoms": 0.593, "formation_energy_eV_per_atom": -1.214, "structure_is_by_analogy": true}, {"formula": "LaRh5P2", "space_group": "Immm", "share_of_atoms": 0.308, "formation_energy_eV_per_atom": -0.927, "structure_is_from": "Alexandria"}, {"formula": "Rh2P", "space_group": "Fm-3m", "share_of_atoms": 0.099, "formation_energy_eV_per_atom": -0.844, "structure_is_from": "the Materials Project"}], "energy_above_that_mixture_meV_per_atom": -4}, "structure": {"cell": {"a": 3.96, "b": 9.681, "c": 10.952}, "sites": [["La", "2a", 0, 0.0504, 0], ["La", "2a", 0, 0.4401, 0.221], ["Rh", "2a", 0, 0.0844, 0.7078], ["Rh", "2a", 0, 0.1901, 0.4223], ["Rh", "2a", 0, 0.4026, 0.9193], ["Rh", "2a", 0, 0.4396, 0.527], ["Rh", "2a", 0, 0.7453, 0.0996], ["Rh", "2a", 0, 0.7776, 0.3429], ["Rh", "2a", 0, 0.8003, 0.7343], ["P", "2a", 0, 0.0245, 0.2779], ["P", "2a", 0, 0.3158, 0.7181], ["P", "2a", 0, 0.654, 0.9119], ["P", "2a", 0, 0.6853, 0.5387]], "relaxed_in": "r²SCAN", "before_relaxation": {"source": "a guess, made by putting other elements into another crystal's structure, and relaxing or resizing it with learned potentials", "space_group": "Pmn2_1", "cell": {"a": 3.946, "b": 9.67, "c": 10.999}, "sites": [["La", "2a", 0, 0.0551, 0], ["La", "2a", 0, 0.4412, 0.2149], ["Rh", "2a", 0, 0.0814, 0.7027], ["Rh", "2a", 0, 0.1933, 0.4115], ["Rh", "2a", 0, 0.4057, 0.9137], ["Rh", "2a", 0, 0.4416, 0.5233], ["Rh", "2a", 0, 0.7447, 0.094], ["Rh", "2a", 0, 0.7749, 0.3382], ["Rh", "2a", 0, 0.7978, 0.724], ["P", "2a", 0, 0.0202, 0.2754], ["P", "2a", 0, 0.3138, 0.7128], ["P", "2a", 0, 0.6581, 0.9046], ["P", "2a", 0, 0.6861, 0.5325]]}}, "notes_on_the_results": {"notes": ["Through its 5 P, La1 shares edges with 3 La and 7 Rh, and corners with 6 La (La–P–La 140 to 142°) and 14 Rh. Through its 6 P, La2 shares faces with 2 La, edges with 1 La and 11 Rh, and corners with 2 La (La–P–La 142°) and 16 Rh. Through its 3 to 4 P, each Rh shares edges with 1 to 5 La and 3 to 5 Rh, and corners with 2 to 6 La and 10 to 14 Rh (Rh–P–Rh 74 to 148°).", "The relaxed crystal is itself among the listed phases, one built by analogy with a form of Pr₂Ni₇P₄.", "No lower state came from starting with parallel spins."]}, "run_times": {"relaxation_and_ground_state": ["The learned potential PET-MAD, first guess at the structure, which DFT may not use (26 atoms): 14 s on 4 vCPUs (AMD EPYC).", "r²SCAN single point (26 atoms, 24 k-points, spin-polarised): 49 s on 4 vCPUs (AMD EPYC).", "r²SCAN single point, 4 runs (26 atoms): from 14 s (84 k-points, light settings) to 35 s (216 k-points) on 16 vCPUs (AMD EPYC), summing to 98 s.", "r²SCAN relaxation (26 atoms, 96 k-points, 7 steps): 40 s on 16 vCPUs (AMD EPYC).", "r²SCAN single point with band energies (26 atoms, 108 k-points, bands at 117 k-points): 51 s on 16 vCPUs (AMD EPYC).", "Together these used 55 vCPU-minutes."]}}